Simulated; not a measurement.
{"formula": "Bi2Te3", "space_group": "C2/m", "property": "Seebeck coefficient against doping and temperature", "of": {"carriers": "electrons"}, "method": {"name": "Boltzmann equation at a constant relaxation time, on HSE06's bands with spin–orbit coupling, as our own script fitted them to its levels and r²SCAN's", "program": "The DFT code and BoltzTraP2 26.3.1", "known_error": "In our tests on five undoped semimetals at 300 K, it had the wrong sign in two, and missed the measured coefficients by 8 to 79 μV/K, while it gave another, Fe₂VAl, a false gap of about 1 eV. In later tests with the DFT code on ScAs and WSi₂, whose bands overlap by over 1 eV, it had the right signs, and missed their small coefficients by up to 7 μV/K. In our tests on 16 doped crystals with gaps under 1 eV in r²SCAN, it missed 66 measured coefficients by 20 μV/K in the median, and nine in ten by under 70. Our checks add no k-points between the lines that a note describes, so a value can occasionally be off by several times what they show, above all where many bands cross near an edge, as in a supercell."}, "notes": ["The undoped values hang on the gap, and the coefficient above all on the assumption that electrons and holes have the same relaxation time.", "Each mass is that of one parabolic band with as many electrons and the same conductivity or Seebeck coefficient. Those are of the electrons alone, and count the undoped crystal's own among them.", "The values without an axis are for grains of all orientations side by side. In so low a symmetry the axes are the conductivity's principal ones, which are found anew at each doping and temperature.", "While one sign of carrier conducts, the coefficient depends on how the relaxation time changes with energy, and not on its length. The second set of values has scattering in proportion to the density of states, which in doped crystals missed measurements by more, nearly always falling short, and sometimes had the wrong sign.", "The highest power factor is sought among the dopings of 10¹⁷ to 10²¹ per cm³ that give the coefficient the carriers' own sign, and leave the Fermi level within 0.5 eV of the gap.", "Doping only moves the Fermi level in the static crystal's bands, which is crude at 10²¹ per cm³. Phonon drag and polarons are left out, and whether the crystal can be so doped or so heated isn't calculated.", "The remaining notes are on the crystal's structure and ground state.", "Without spin–orbit coupling, the gap in r²SCAN+rVV10 of a compound of Pb, Bi or Po can be far wider than the real one, as it is in PbTe and Bi₂Te₃.", "With spin–orbit coupling a gap in r²SCAN+rVV10 is usually too narrow, so it needn't be nearer the real one than the gap without."], "caution": "Some of these results are doubtful; see the notes after them.", "values": {"net_doping_per_cm3": [1e+18, 1e+19, 1e+20, 1e+21], "seebeck_coefficient_microvolt_per_K": {"300 K": [-244, -183, -57, -18], "600 K": [-66, -145, -106, -34], "900 K": [-43, -67, -127, -50]}, "seebeck_coefficient_with_scattering_by_density_of_states_microvolt_per_K": {"300 K": [-209, -110, -21, 6], "600 K": [-132, -138, -49, 29], "900 K": [-107, -108, -70, 36]}, "seebeck_coefficient_by_axis_microvolt_per_K": {"best conducting": {"300 K": [-252, -181, -61, -5], "600 K": [-120, -174, -109, -14], "900 K": [-106, -122, -134, -30]}, "second": {"300 K": [-270, -187, -50, -28], "600 K": [-47, -137, -96, -41], "900 K": [7, -26, -113, -49]}, "third": {"300 K": [-162, -181, -59, -30], "600 K": [43, -69, -113, -63], "900 K": [25, -1, -129, -90]}}, "conductivity_over_relaxation_time_1e18_per_ohm_m_s": {"300 K": [0.28, 1.9, 14, 46], "600 K": [2.0, 2.6, 12, 45], "900 K": [5.3, 5.6, 11, 42]}, "conductivity_over_relaxation_time_by_axis_1e18_per_ohm_m_s": {"best conducting": {"300 K": [0.45, 3.0, 22, 66], "600 K": [2.9, 3.9, 20, 64], "900 K": [7.5, 8.1, 18, 60]}, "second": {"300 K": [0.27, 1.8, 14, 44], "600 K": [2.0, 2.5, 12, 40], "900 K": [5.4, 5.6, 10, 36]}, "third": {"300 K": [0.13, 0.77, 5.9, 30], "600 K": [1.1, 1.2, 5.3, 31], "900 K": [3.1, 3.1, 5.3, 30]}}, "undoped_seebeck_coefficient_microvolt_per_K": {"300 K": -60, "600 K": -53, "900 K": -40}, "undoped_seebeck_coefficient_with_scattering_by_density_of_states_microvolt_per_K": {"300 K": -152, "600 K": -129, "900 K": -107}, "undoped_seebeck_coefficient_by_axis_microvolt_per_K": {"best conducting": {"300 K": -90, "600 K": -110, "900 K": -104}, "second": {"300 K": -113, "600 K": -32, "900 K": 11}, "third": {"300 K": 97, "600 K": 56, "900 K": 27}}, "undoped_conductivity_over_relaxation_time_1e18_per_ohm_m_s": {"300 K": 0.19, "600 K": 2.0, "900 K": 5.3}, "undoped_conductivity_over_relaxation_time_by_axis_1e18_per_ohm_m_s": {"best conducting": {"300 K": 0.29, "600 K": 2.8, "900 K": 7.5}, "second": {"300 K": 0.16, "600 K": 1.9, "900 K": 5.4}, "third": {"300 K": 0.11, "600 K": 1.1, "900 K": 3.1}}, "undoped_carriers_of_each_sign_per_cm3": {"300 K": 5.4e+17, "600 K": 8.3e+18, "900 K": 3e+19}, "fermi_level_above_the_conduction_band_bottom_eV": {"300 K": [-0.03, 0.03, 0.17, 0.49], "600 K": [-0.03, 0.0, 0.15, 0.48], "900 K": [-0.01, 0.0, 0.12, 0.45]}, "conductivity_mass_in_electron_masses": {"300 K": [0.14, 0.15, 0.2, 0.61], "600 K": [0.18, 0.19, 0.23, 0.63], "900 K": [0.24, 0.24, 0.28, 0.67]}, "seebeck_mass_in_electron_masses": {"300 K": [0.35, 0.39, 0.42, 0.59], "600 K": [0.41, 0.41, 0.42, 0.56], "900 K": [0.44, 0.44, 0.44, 0.56]}, "highest_power_factor_over_relaxation_time_1e10_W_per_m_K2_s": {"300 K": 6.9, "600 K": 15, "900 K": 19}, "doping_at_that_power_factor_per_cm3": {"300 K": 2e+19, "600 K": 6e+19, "900 K": 2e+20}, "seebeck_coefficient_at_that_power_factor_microvolt_per_K": {"300 K": -130, "600 K": -134, "900 K": -114}, "gap_of_these_bands_eV": 0.13}, "structure": {"cell": {"a": 15.743, "b": 4.322, "c": 10.221, "beta": 94.42}, "sites": [["Bi", "4i", 0.0225, 0, 0.2891], ["Bi", "4i", 0.2319, 0, 0.6937], ["Te", "4i", 0.1737, 0, 0.1364], ["Te", "4i", 0.3641, 0, 0.5049], ["Te", "4i", 0.4288, 0, 0.1387]], "relaxed_in": "r²SCAN+rVV10", "starting_structure": "a calculated one from the Materials Cloud three-dimensional crystals database, as copied in the data set Massive Atomic Diversity"}, "ground_state": {"method": "r²SCAN+rVV10", "program": "dft", "energy_above_hull_meV_per_atom": 66, "magnetic_order": "none"}, "notes_on_the_results": {"notes": ["The bands are r²SCAN's, corrected by a fit to HSE06's own levels at 36 k-points. Near the edges the fit misses a point that is left out of it by about 8 meV, on average.", "The bands have a gap of 0.13 eV, against a gap of 0.05 eV in r²SCAN with spin–orbit coupling. A narrow gap or an overlap can change much with the method, and these results with it. HSE06 was made self-consistent on a thin k-mesh, which can widen a narrow gap by about 0.05 eV.", "Within 0.3 eV of their bottom, the conduction bands have minima at a point near k = (0.05, 0, 0.14) (2 valleys) and at a point near k = (0.81, 0, −0.14) (2 valleys). Here k is in the reciprocal axes of the conventional cell. Valleys with a barrier of under 15 meV between them count as one. Where two bands cross, the interpolation can make the crossing look like a valley.", "The sums count the calculated bands' states within 1.2 eV of the band edges, with BoltzTraP2's limit on the Fermi function's argument (fd._FD_XMAX) set to 60. For the second set, our script finds the mean squared velocity at each energy in bins of 0.005 meV, on up to eight randomly shifted k-meshes.", "BoltzTraP2 interpolated the bands from 2,142 k-points that symmetry leaves distinct, and misses further points near the edges by about 1 meV. The crystal's lattice planes lie up to 10.2 Å apart, so each k-point near a band edge was put on a line of 12 across the zone, at right angles to those planes. As a check, the sums were repeated with lines of half as many, and with a Fourier series that is smoother from one line to the next, and on a coarser mesh of the interpolated bands, each time with other random shifts. That changes the given tables of Seebeck coefficients and conductivities by 4% or less, with a coefficient's size taken as at least 86 μV/K and at most 500.", "The undoped crystal's own electrons and holes change the coefficient by 10 μV/K or more up to 10¹⁸ per cm³ at 300 K, up to 10¹⁹ at 600 K and up to 10²⁰ at 900 K, and the second set's often at heavier doping and lower temperature too. Those values hang on the gap, and on giving electrons and holes the same relaxation time.", "The remaining notes are on the crystal's structure and ground state.", "The crystal lies 66 meV per atom above another structure of this formula, a measured one (COD 9012064) in space group R-3m."]}, "run_times": {"this_property": ["r²SCAN single point, 2 runs (10 atoms): 9 s (36 k-points) and 16 s (120 k-points) on 4 vCPUs (AMD EPYC).", "r²SCAN single point with band energies, 3 runs (10 atoms, 81 k-points): from 9 s (bands at 47 k-points) to 14 s (bands at 132 k-points) on 16 vCPUs, summing to 35 s.", "r²SCAN single point with band energies (10 atoms, 81 k-points, bands at 20 k-points): 16 s on 4 vCPUs (AMD EPYC).", "r²SCAN+SOC single point with band energies, 29 runs (10 atoms, 60 k-points): from 11 s (bands at 4 k-points) to 2.2 min (bands at 96 k-points) on 16 vCPUs, summing to 27 min.", "Gaussian-process model of a hybrid's correction to the bands, 3 runs: 3 to 4 s each on 4 vCPUs (AMD EPYC), summing to 10 s.", "HSE06+SOC single point with band energies, 3 runs (10 atoms, 15 k-points, light settings): from 95 s (bands at 9 k-points) to 3.5 min (bands at 12 k-points) on 32 vCPUs (AMD EPYC), summing to 6.9 min.", "BoltzTraP2, band interpolation and Boltzmann transport, 4 runs (10 atoms, 8 bands): from 30 s to 75 s (both of those: 2,142 irreducible k-points) on 4 vCPUs (AMD EPYC), summing to 3.9 min.", "BoltzTraP2, band interpolation and search for valleys (10 atoms, 8 bands, 711 irreducible k-points): 21 s on 4 vCPUs (AMD EPYC).", "Together these used 11 vCPU-hours."]}}